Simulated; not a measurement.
{"formula": "Rb2NaNbSe4", "space_group": "Fddd", "property": "relaxed structure and formation energy", "method": {"name": "r²SCAN+rVV10", "program": "dft"}, "notes": ["A learned potential took the relaxation's first steps, and DFT finished it. No distortion of lower symmetry was looked for, except any that an order of spins or orbitals brings, so the crystal may be unstable against one.", "The hull is built from a list of measured and predicted phases of these elements, in the same method. Most of those were relaxed by a learned potential and then loosely by DFT, which in a few left the potential's cell as it was.", "In our tests the cohesive energies of 22 transition metals missed by 0.4 eV per atom on average, and a compound carries its elements' errors in proportion.", "The formation energy is relative to bcc Rb, bcc Na, bcc Nb and trigonal Se.", "Our list of phases has no other structure of this formula, so none was compared.", "The gap in r²SCAN+rVV10 is typically 20 to 30% too narrow, by our tests."], "structure": {"origin_choice": 2, "cell": {"a": 6.771, "b": 13.801, "c": 23.461}, "sites": [["Rb", "16g", 0.125, 0.125, 0.4426], ["Na", "8a", 0.125, 0.125, 0.125], ["Nb", "8b", 0.125, 0.125, 0.625], ["Se", "32h", 0.076, 0.2719, 0.9342]], "relaxed_in": "r²SCAN+rVV10", "before_relaxation": {"source": "a calculated one, made by putting other elements into a structure from the Materials Project or the Crystallography Open Database and relaxing it with the learned potential PET-OMat", "space_group": "Fddd", "origin_choice": 2, "cell": {"a": 6.925, "b": 14.318, "c": 24.069}, "sites": [["Rb", "16g", 0.125, 0.125, 0.4434], ["Na", "8a", 0.125, 0.125, 0.125], ["Nb", "8b", 0.125, 0.125, 0.625], ["Se", "32h", 0.0732, 0.2742, 0.9329]]}}, "values": {"formation_energy_eV_per_atom": -1.24, "energy_above_hull_meV_per_atom": 39, "cohesive_energy_eV_per_atom": 3.79, "band_gap_eV": 2.19, "gap_is_direct": true, "least_direct_gap_eV": 2.19, "density_g_per_cm3": 3.65, "volume_Å3_per_atom": 34.26, "magnetic_order": "none", "dimensions_of_bonding": 3, "is_polar": false, "nearest_neighbours_Å": {"Nb–Se": 2.41, "Na–Se": 2.84, "Rb–Se": 3.5}, "neighbours": {"Rb": "8 Se (6 at 3.50 to 3.67 and 2 at 4.24 Å), 2 Na at 4.16 Å and 3 Nb (2 at 4.16 and 1 at 4.28 Å) [2 more Se at 4.89 Å]", "Na": "4 Se at 2.84 Å [NaSe₄, with angles of 89, 120 and 121°]", "Nb": "4 Se at 2.41 Å [NbSe₄ tetrahedron]", "Se": "1 Nb at 2.41 Å, 1 Na at 2.84 Å and 4 Rb (3 at 3.50 to 3.67 and 1 at 4.24 Å)"}, "shortest_distances_of_other_pairs_Å": {"Na–Nb": 3.39}, "lowest_mixture_of_other_formulas": [{"formula": "Rb3NbSe4", "space_group": "Pnma", "share_of_atoms": 0.667, "formation_energy_eV_per_atom": -1.34, "structure_is_by_analogy": true}, {"formula": "Na3NbSe4", "space_group": "C2/m", "share_of_atoms": 0.333, "formation_energy_eV_per_atom": -1.157, "structure_is_by_analogy": true}], "energy_above_that_mixture_meV_per_atom": 39}, "notes_on_the_results": {"notes": ["Through its 4 Se, Na shares edges with 2 Nb. Through its 4 Se, Nb shares edges with 2 Na. That count leaves out Rb.", "No moments survive from a start with parallel spins.", "The band gap is direct, at Γ. The valence bands are as high at the zone-boundary point k = (0, 0, 1), to within 0.01 eV. Here k is in the reciprocal axes of the conventional cell."], "on_the_method": {"known_error": "On compounds with a large volume per atom in our tests, it missed measured formation enthalpies by 0.06 eV per atom and volumes by 1.7% on average. Its competing phases and elements may have used any of our builds. Put on one zero, their energies agreed within 0.13 meV per atom in nine of ten, but about one magnetic run in fifty ended in another state."}}, "run_times": {"relaxation_and_ground_state": ["The learned potential PET-MAD, first guess at the structure, which DFT may not use (16 atoms): 13 s on 4 vCPUs (AMD EPYC).", "r²SCAN+rVV10 single point (16 atoms, 20 k-points, spin-polarised): 37 s on 4 vCPUs (Intel Xeon).", "r²SCAN+rVV10 single point (16 atoms, 81 k-points): 8 s on 16 vCPUs (Intel Xeon).", "r²SCAN+rVV10 relaxation (16 atoms, 20 k-points, 7 steps): 15 s on 16 vCPUs (Intel Xeon).", "r²SCAN+rVV10 single point with band energies (16 atoms, 20 k-points, bands at 28 k-points): 12 s on 16 vCPUs (Intel Xeon).", "r²SCAN+rVV10 single point with band energies (16 atoms, 20 k-points, bands at 9 k-points): 22 s on 4 vCPUs (Intel Xeon).", "Together these used 14 vCPU-minutes."]}}